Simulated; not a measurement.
{"formula": "Rh2Cu3Zn3", "space_group": "Pmmm", "property": "optical response and colour of a metal", "method": {"name": "r²SCAN", "program": "dft", "known_error": "In our tests on 21 metals, its reflectance near 633 nm missed the measured one by 4 percentage points in the median, but by 19 to 28 in copper, TiN and AuAl₂, and in an earlier test by 38 in VN."}, "notes": ["The spectrum is that of independent particles, without local fields or spin–orbit coupling. The free electrons' damping isn't calculated, but taken as 0.1 eV. The transitions between bands are smeared by 0.1 eV, and their lifetimes, which would smooth peaks and dips, are left out.", "A reflectance is a flat surface's at normal incidence, and the colour is that of its mirror reflection in daylight. They and ε are means over polarisations. The film is free-standing and has that mean ε, and the sunlight is AM1.5G. The sphere is far smaller than the wavelength, and a value for a range is a mean over photon energy.", "r²SCAN puts the filled d bands of Cu too high, so any transitions from them begin too low, in a true metal by some tenths of an eV.", "The lowest plasmon is taken as the first energy at which ε₁ rises through zero with an ε₂ under 2, or under 5 if that zero is sharp. The strongest peak of energy loss can lie far higher. Over 8 eV ε₁ often grazes zero, so the plasmon can be many eV wide, and another zero could have counted. Its energy hasn't been tested against measurement."], "values": {"unscreened_plasma_energy_of_free_electrons_eV": 5.32, "least_unscreened_plasma_energy_over_polarisations_eV": 5.01, "polarisation_of_plasmon_and_onset": "none, as they are those of the mean ε", "lowest_plasmon_eV": 13.85, "interband_onset_eV": null, "reflectance_percent": {"450 nm": 53, "550 nm": 55, "633 nm": 56, "650 nm": 57}, "permittivity_at_633_nm": {"ε1": -1.9, "ε2": 21}, "interband_ε2": {"0.5 eV": 14, "0.75 eV": 15, "1 eV": 20, "1.25 eV": 27, "1.5 eV": 27, "2 eV": 21, "3 eV": 14, "5 eV": 7.4}, "plasmonic_quality_−ε1/ε2_at_633_nm": 0.09, "colour_CIELAB": {"L*": 79, "a*": 1, "b*": 2, "C*": 2}, "sunlight_absorbed_by_an_opaque_piece_percent": 41, "daylight_through_a_10_nm_film_percent": 23, "width_of_hyperbolic_range_eV": 0.0, "absorption_of_a_small_sphere_in_water_um2_per_um3": {"400 to 700 nm": 15, "700 to 1350 nm": 5.3}, "mean_interband_ε2_from_800_to_2500_nm": 21}, "structure": {"cell": {"a": 3.751, "b": 3.847, "c": 7.038}, "sites": [["Rh", "2q", 0, 0, 0.2527], ["Cu", "1e", 0, 0.5, 0], ["Cu", "2t", 0.5, 0.5, 0.2449], ["Zn", "1b", 0.5, 0, 0], ["Zn", "1d", 0.5, 0, 0.5], ["Zn", "1g", 0, 0.5, 0.5]], "relaxed_in": "r²SCAN", "starting_structure": "a calculated one from the Alexandria database"}, "ground_state": {"method": "r²SCAN", "program": "dft", "energy_above_hull_meV_per_atom": 9, "magnetic_order": "none"}, "notes_on_the_results": {"notes": ["The free electrons' plasma energy is 5.32 eV (5.4 along a, 5.0 along b and 5.5 along c). The mean ε₁ first rises through zero at 1.00 eV, but with an ε₂ of 23 that is too damped to count as a plasmon. The lowest zero that is sharp, or has little loss, is the plasmon at 13.85 eV.", "Up to 8 eV, the mean ε₂ of the transitions between bands has a local peak of 29 at 1.4 eV. It is already over 1 at 0.3 eV, the lowest energy that is looked at, so no onset is given. A clear window, in which it stays under 1 just above the plasmon, is looked for only where the plasmon lies under 5 eV.", "The absorption of a small sphere of it in water has no strong, clear peak between 0.5 and 5 eV, but rises to 58 μm² per μm³ by 5 eV. The sphere's plasmon needs ε₁ near −3.5 and a small ε₂.", "From 4.41 eV to 5.12 eV, ε₁ is negative for one polarisation and positive for another, and that is the widest of several such stretches. But to count as hyperbolic it has to be larger in size than ε₂ in both, and no such range is 0.05 eV wide. Within that stretch it comes nearest at 4.78 eV, where ε is 0.85 + 7.3i along a, 0.37 + 7.4i along b and −0.76 + 6.4i along c."]}, "run_times": {"this_property": ["r²SCAN single point with independent-particle optics (8 atoms, 600 k-points, 300-point k-mesh for the optics, 109 bands, k·p interpolation between the k-points): 1.8 min on 4 vCPUs (AMD EPYC)."]}}